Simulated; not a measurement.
{"formula": "LiIrAl2", "space_group": "Fm-3m", "property": "plasma frequency and Fermi velocity", "method": {"name": "r²SCAN", "program": "The DFT code and BoltzTraP2 26.3.1", "known_error": "In our tests on 28 metals, its plasma frequencies missed the measured ones by 13% in the median and were mostly too high, most of all in the magnets Fe and FeSn, at 1.7 and 2.6 times the measured."}, "notes": ["BoltzTraP2 interpolated the bands from 145 irreducible k-points. The sums over the Fermi surface are at 300 K, without spin–orbit coupling. The plasma frequency is Drude's, unscreened. All electrons are taken to have one mean free path λ, which isn't calculated. Correlations that make electrons heavier are left out."], "structure": {"cell": {"a": 6.002}, "sites": [["Li", "4a", 0, 0, 0], ["Ir", "4b", 0.5, 0.5, 0.5], ["Al", "8c", 0.25, 0.25, 0.25]], "relaxed_in": "r²SCAN", "starting_structure": "a measured one from the Crystallography Open Database"}, "values": {"plasma_frequency_eV": 7.32, "rms_fermi_velocity_1e5_m_per_s": 8.65, "resistivity_times_mean_free_path_1e-16_ohm_m2": 8.37}, "ground_state": {"method": "r²SCAN", "program": "dft", "energy_above_hull_meV_per_atom": 0, "magnetic_order": "none"}, "notes_on_the_results": {"notes": ["On their own k-mesh, these sums have 0.37 states per eV and atom at the Fermi level."]}, "run_times": {"this_property": ["r²SCAN single point with band energies, 3 runs (4 atoms, 9×9×9 k-mesh): from 5 s (bands at 56 k-points) to 8 s (bands at 320 k-points) on 4 vCPUs (AMD EPYC), summing to 18 s.", "BoltzTraP2, band interpolation and Boltzmann transport, 2 runs (4 atoms, 3 bands): 6 s (56 irreducible k-points) and 6 s (145 irreducible k-points) on 4 vCPUs (AMD EPYC).", "Together these used 2.0 vCPU-minutes."]}}